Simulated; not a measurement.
{"formula": "NbV6Mo5", "space_group": "Cmmm", "property": "electric field gradients and quadrupole couplings", "method": {"name": "r²SCAN", "program": "dft", "known_error": "In our tests on 74 crystals, 83 quadrupole couplings of various elements lay typically 10% from the measured ones, and within 25% four times in five, though small ones can be far off."}, "notes": ["The gradients are for atoms at rest. Vzz is the tensor's principal value of largest size. A coupling is the size of eQVzz/h, for the isotope's tabulated quadrupole moment Q (Stone, IAEA, INDC(NDS)-0833, 2021). A site's number counts its element's sites in the structure's order."], "caution": "Some of these results are doubtful; see the notes after them.", "structure": {"cell": {"a": 4.347, "b": 13.021, "c": 6.144}, "sites": [["Nb", "2a", 0, 0, 0], ["V", "4l", 0, 0.5, 0.2541], ["V", "8n", 0, 0.1691, 0.2529], ["Mo", "2d", 0, 0, 0.5], ["Mo", "4i", 0, 0.3333, 0], ["Mo", "4j", 0, 0.3331, 0.5]], "relaxed_in": "r²SCAN", "starting_structure": "a calculated one from the Alexandria database"}, "values": {"sites": {"Nb": {"Vzz_1e21_V_per_m2": -0.94, "asymmetry": 0.24, "Vzz_axis": "along b", "isotope": "93Nb", "quadrupole_coupling_size_MHz": 7.31, "highest_NQR_line_MHz": 1.21}, "V1": {"Vzz_1e21_V_per_m2": 0.71, "asymmetry": 0.33, "isotope": "51V", "quadrupole_coupling_size_MHz": 0.895, "highest_NQR_line_MHz": 0.19}, "V2": {"Vzz_1e21_V_per_m2": 0.37, "asymmetry": 0.85, "isotope": "51V", "quadrupole_coupling_size_MHz": 0.46, "highest_NQR_line_MHz": 0.091}, "Mo1": {"Vzz_1e21_V_per_m2": null}, "Mo2": {"Vzz_1e21_V_per_m2": 0.56, "asymmetry": 0.6, "isotope": "95Mo", "quadrupole_coupling_size_MHz": 0.298, "highest_NQR_line_MHz": 0.084}, "Mo3": {"Vzz_1e21_V_per_m2": null}}}, "ground_state": {"method": "r²SCAN", "program": "dft", "energy_above_hull_meV_per_atom": 28, "magnetic_order": "none"}, "notes_on_the_results": {"notes": ["In 10²¹ V/m², Vzz comes out as +0.28 (asymmetry 0.21) at Mo1 and +0.19 (asymmetry 0.82) at Mo3. That isn't given as a value, since it changes much with the k-points.", "At Nb, a coarser mesh of k-points changes the gradient by 6%.", "By Löwdin's projections, Nb's d orbitals hold 4.52 electrons, and dxy + dx²−y² − (dxz + dyz)/2 − dz² is +0.02, with z along the axis of Vzz. These counts move charge from anions to cations, so they compare only between sites with like neighbours, and to about 0.03 electron. A positive imbalance makes Vzz more positive, but uneven p orbitals, which aren't counted, often outweigh it.", "At V1, V2 and Mo2, a coarser mesh of k-points may change the gradient by up to a quarter, or by 0.04 × 10²¹ V/m² where it is small.", "Where the asymmetry is near 1, Vzz's sign and axis say little."]}, "run_times": {"this_property": ["r²SCAN single point with electric field gradients, 2 runs (12 atoms): 10 s (540 k-points) and 19 s (1,050 k-points) on 16 vCPUs (AMD EPYC).", "r²SCAN single point (12 atoms, 540 k-points): 17 s on 16 vCPUs (AMD EPYC).", "Together these used 12 vCPU-minutes."]}}